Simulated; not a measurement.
{"formula": "RhCu4Zn5", "space_group": "P4/mmm", "property": "Bader charges", "method": {"name": "r²SCAN, with Bader's analysis of the density", "program": "our DFT code", "known_error": "In our tests on over 100 crystals, our DFT code's and VASP's mean charges of an element differed by 0.01 e in the median, and by about 0.3 e at most, in perchlorates, where our DFT code's match a calculation with all the electrons."}, "notes": ["Sites are numbered by element in the order of the structure's list, and are given only where an element's atoms differ by 0.05 e or more.", "A Bader charge is not an oxidation state: in a salt it's usually smaller, and in an alloy it also counts how the atoms share the space.", "Our own script averages the atoms' charges, and gives any maximum of the density on a bond between two like atoms of a non-metal or metalloid to those atoms.", "Electrons between the atoms, as in an electride, count as an atom's unless the density has a maximum there."], "values": {"mean_charges_e": {"Rh": -0.56, "Cu": -0.15, "Zn": 0.23}, "charges_of_unlike_sites_e": {"Zn1": 0.17, "Zn2": 0.34, "Zn3": 0.17}, "mean_basin_volumes_Å3": {"Rh": 16.3, "Cu": 12.7, "Zn": 11.9}}, "structure": {"cell": {"a": 2.979, "c": 14.23}, "sites": [["Rh", "1a", 0, 0, 0], ["Cu", "2g", 0, 0, 0.2033], ["Cu", "2g", 0, 0, 0.4006], ["Zn", "1d", 0.5, 0.5, 0.5], ["Zn", "2h", 0.5, 0.5, 0.1035], ["Zn", "2h", 0.5, 0.5, 0.3029]], "relaxed_in": "r²SCAN", "starting_structure": "a calculated one from the Alexandria database"}, "ground_state": {"method": "r²SCAN", "program": "our DFT code", "energy_above_hull_meV_per_atom": 25, "magnetic_order": "none"}, "run_times": {"this_property": ["Our DFT code, r²SCAN single point with Bader charges (10 atoms, 676 k-points): 34 s on 4 vCPUs (AMD EPYC)."]}}